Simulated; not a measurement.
{"formula": "MgAs4", "space_group": "P4_12_12", "property": "band gap under pressure", "method": {"name": "r²SCAN, from cells of slightly less and more volume with the shape and atoms relaxed, at 0 K", "program": "dft", "known_error": "In our tests of r²SCAN on nine mostly stiff crystals without moments, the gap's dE/d ln V was on average 1.0 eV from the measured one and its dE/dP 7 meV per GPa, though a soft crystal's error per GPa can be many times that."}, "notes": ["The remaining notes are on the crystal's structure and ground state.", "The gap in r²SCAN is typically 20 to 30% too narrow, by our tests."], "caution": "Some of these results are doubtful; see the notes after them.", "structure": {"cell": {"a": 5.435, "c": 15.895}, "sites": [["Mg", "4a", 0.1974, 0.1974, 0], ["As", "8b", 0.0205, 0.9007, 0.1251], ["As", "8b", 0.0692, 0.676, 0.7975]], "relaxed_in": "r²SCAN", "starting_structure": "a measured one from the Crystallography Open Database"}, "values": {"gap_slope_with_pressure_meV_per_GPa": -21.0, "gap_slope_with_log_volume_eV": 1.03, "least_direct_gap_slope_with_log_volume_eV": 0.97, "hydrostatic_bulk_modulus_GPa": 49.3}, "ground_state": {"method": "r²SCAN", "program": "dft", "energy_above_hull_meV_per_atom": 0, "band_gap_eV": 1.15, "magnetic_order": "none"}, "notes_on_the_results": {"notes": ["With 2% less and more volume (steps of 0.02 in ln V), and the shape and atoms relaxed, the pressure changes by +1.03 and −0.94 GPa, which is a bulk modulus of 49.3 GPa. Each 1% of volume changes a by 0.35% and c by 0.29%.", "The r²SCAN gap changes by −22 meV when squeezed and by +20 meV when stretched, so dE/d ln V is 1.03 eV and dE/dP is −21.0 meV per GPa.", "The least direct gap changes by −21 meV when squeezed and by +18 meV when stretched, so its dE/d ln V is 0.97 eV and its dE/dP is −19.8 meV per GPa.", "A slope of under 1 eV in the volume is within the method's error, so even its sign is unsure."]}, "run_times": {"this_property": ["r²SCAN relaxation in a fixed cell, 5 runs (20 atoms, 100 k-points): from 18 s (1 step) to 50 s (4 steps) on 16 vCPUs (AMD EPYC), summing to 3.0 min.", "r²SCAN single point with band energies, 3 runs (20 atoms, 18 k-points): from 8 s to 18 s (both of those: bands at 23 k-points) on 16 vCPUs (AMD EPYC), summing to 43 s.", "Together these used 59 vCPU-minutes."]}}